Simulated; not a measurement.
{"formula": "Na3Np4O12", "space_group": "R-3", "property": "Bader charges", "method": {"name": "r²SCAN+U (U = 1 eV on Np), with Bader's analysis of the density", "program": "our DFT code", "known_error": "In our tests on over 100 crystals, our DFT code's and VASP's mean charges of an element differed by 0.01 e in the median, and by about 0.3 e at most, in perchlorates, where our DFT code's match a calculation with all the electrons."}, "notes": ["Sites are numbered by element in the order of the structure's list, and are given only where an element's atoms differ by 0.05 e or more.", "A Bader charge is not an oxidation state: in a salt it's usually smaller, and in an alloy it also counts how the atoms share the space.", "Our own script averages the atoms' charges, and gives any maximum of the density on a bond between two like atoms of a non-metal or metalloid to those atoms.", "The values leave out spin–orbit coupling.", "The remaining notes are on the crystal's structure and ground state.", "The ground state's moments on neptunium are the spins alone, without the orbital moments that spin–orbit coupling brings. The real moments on neptunium, and their order, may be quite different, or they may vanish.", "With spin–orbit coupling a gap in r²SCAN+U is usually too narrow, so it needn't be nearer the real one than the gap without.", "r²SCAN+U can choose the wrong magnetic order, or give one to a crystal that really has none.", "With a U, an order of the f orbitals can distort a crystal far more than it really does."], "caution": "The crystal's structure or ground state is in some doubt; see the notes after the results.", "values": {"mean_charges_e": {"Na": 0.89, "Np": 2.76, "O": -1.14}, "charges_of_unlike_sites_e": {"Np1": 2.86, "Np2": 2.73}, "mean_basin_volumes_Å3": {"Na": 8.6, "Np": 15.4, "O": 15.8}}, "structure": {"cell": {"a": 11.71, "c": 7.131}, "sites": [["Na", "9d", 0.5, 0, 0.5], ["Np", "3a", 0, 0, 0], ["Np", "9e", 0.5, 0, 0], ["O", "18f", 0.0324, 0.1605, 0.1619], ["O", "18f", 0.0445, 0.2792, 0.5458]], "relaxed_in": "r²SCAN+U (U = 1 eV on Np)", "starting_structure": "a calculated one from the Alexandria database"}, "ground_state": {"method": "r²SCAN+U", "program": "our DFT code", "energy_above_hull_meV_per_atom": 58, "magnetic_order": "antiferromagnetic"}, "notes_on_the_results": {"notes": ["The remaining notes are on the crystal's structure and ground state.", "The crystal's relaxation began in space group Im-3 with 19 atoms in the primitive cell, and didn't keep that symmetry.", "The ground state's band edges weren't searched for again with spin–orbit coupling, so its gap with that may be too wide."]}, "run_times": {"this_property": ["Our DFT code, r²SCAN+U single point with Bader charges (76 atoms, 50 k-points, spin-polarised): 6.7 min on 16 vCPUs (Intel Xeon)."]}}